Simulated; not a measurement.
{"formula": "CuSe2", "space_group": "P6_3/mmc", "property": "electric field gradients and quadrupole couplings", "method": {"name": "r²SCAN", "program": "dft", "known_error": "In our tests on 74 crystals, 83 quadrupole couplings of various elements lay typically 10% from the measured ones, and within 25% four times in five, though small ones can be far off."}, "notes": ["The gradients are for atoms at rest. Vzz is the tensor's principal value of largest size. A coupling is the size of eQVzz/h, for the isotope's tabulated quadrupole moment Q (Stone, IAEA, INDC(NDS)-0833, 2021)."], "caution": "Some of these results are doubtful; see the notes after them.", "values": {"sites": {"Cu": {"Vzz_1e21_V_per_m2": -0.55, "asymmetry": 0.0, "Vzz_axis": "along c", "isotope": "63Cu", "quadrupole_coupling_size_MHz": 2.92, "highest_NQR_line_MHz": 1.46}, "Se": {"Vzz_1e21_V_per_m2": 36.8, "asymmetry": 0.0}}}, "structure": {"cell": {"a": 3.846, "c": 9.711}, "sites": [["Cu", "2a", 0, 0, 0], ["Se", "4f", "1/3", "2/3", 0.129]], "relaxed_in": "r²SCAN", "starting_structure": "a calculated one from the Alexandria database"}, "ground_state": {"method": "r²SCAN", "program": "dft", "energy_above_hull_meV_per_atom": 29, "magnetic_order": "none"}, "notes_on_the_results": {"notes": ["At Cu, a coarser mesh of k-points changes the gradient by 21%.", "By Löwdin's projections, Cu's d orbitals hold 9.67 electrons, and dxy + dx²−y² − (dxz + dyz)/2 − dz² is −0.02, with z along the axis of Vzz. These counts move charge from anions to cations, so they compare only between sites with like neighbours, and to about 0.03 electron. A positive imbalance makes Vzz more positive, but uneven p orbitals, which aren't counted, often outweigh it.", "At Se, a coarser mesh of k-points may change the gradient by up to a quarter, or by 0.04 × 10²¹ V/m² where it is small.", "The remaining notes are on the crystal's structure and ground state.", "Another structure of this formula, a measured one (COD 4105298) in space group Pnnm, lies 27 meV per atom below the crystal."]}, "run_times": {"this_property": ["r²SCAN single point with electric field gradients (6 atoms, 3,969 k-points): 5 s on 16 vCPUs (AMD EPYC).", "r²SCAN single point with electric field gradients (6 atoms, 2,023 k-points): 32 s on 4 vCPUs (Intel Xeon).", "r²SCAN single point (6 atoms, 845 k-points): 18 s on 4 vCPUs (Intel Xeon).", "Together these used 4.7 vCPU-minutes."]}}